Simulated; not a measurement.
{"formula": "Bi(BF4)3", "space_group": "P6_3/m", "property": "point defect", "of": {"defect": "S on F's site", "site": ["F", "6h", 0.2123, 0.0115, 0.25]}, "method": {"name": "r²SCAN supercell at one k-point, searched from several starting structures in PBEsol, corrected for its size, and set against HSE06's band edges", "program": "VASP 6.6.1, with our DFT code for the band edges and the permittivity, and pydefect 0.10.1 for the correction", "known_error": "Twenty-four acceptors' levels were 0.26 eV from measured ones on average, and mostly too deep; formation energies were 0.5 eV off for Schottky and Frenkel pairs, nearly all in halides, and a like calculation of neutral oxygen vacancies was 0.8 eV off."}, "notes": ["The band edges are HSE06's, by our DFT code, 8.0 eV apart. Aligned by the mean electrostatic potential, HSE06's valence-band top lies 0.99 eV below r²SCAN's, and its conduction-band bottom 0.28 eV above r²SCAN's, whose gap is 6.68 eV with the supercell's settings. These values leave out spin–orbit coupling, which narrows the ground state's gap by 1.62 eV. Unless it is said below, a deep level stays put while those edges move, so its depth changes by that edge's shift.", "The remaining notes are on the crystal's structure and ground state.", "Without spin–orbit coupling, the gap in r²SCAN of a compound of Pb, Bi or Po can be far wider than the real one, as it is in PbTe and Bi₂Te₃.", "With spin–orbit coupling a gap in r²SCAN is usually too narrow, so it needn't be nearer the real one than the gap without."], "caution": "Some of these results are doubtful; see the notes after them.", "structure": {"cell": {"a": 8.947, "c": 5.754}, "sites": [["Bi", "2c", "1/3", "2/3", 0.25], ["B", "6h", 0.3836, 0.0923, 0.25], ["F", "6h", 0.0245, 0.4738, 0.25], ["F", "6h", 0.2123, 0.0115, 0.25], ["F", "12i", 0.2018, 0.7456, 0.5515]], "relaxed_in": "r²SCAN", "starting_structure": "a guess, made by putting other elements into another crystal's structure, and relaxing or resizing it with learned potentials"}, "values": {"stable_charges": null, "transition_levels": null, "formation_energy_with_fermi_level_at_valence_band_top_eV": null, "formation_energy_with_fermi_level_in_mid_gap_eV": null}, "ground_state": {"method": "r²SCAN", "program": "our DFT code", "energy_above_hull_meV_per_atom": 0, "magnetic_order": "none"}, "notes_on_the_results": {"notes": ["Charges from +3 to −1 were calculated, in a supercell of 96 atoms whose images lie 10.6 Å apart. There, at one mean-value k-point, away from Γ, VASP relaxed 20 defect structures with PBEsol, and then, with r²SCAN, the best at each charge that the defect held. A relaxation stops, often at its first step in the second functional, once it is predicted to gain under 4 meV more in the first or 8 meV in the second, and that gain is counted. One that runs out of steps may have up to 50 meV left. The size correction (after Kumagai and Oba) uses a static permittivity of 7.1 to 12.9 by axis. Of three sites it is on the one that is lowest at a charge of −1, by 0.03 and 0.27 eV in PBEsol. Its other charges were started only there, and on another site its levels may differ.", "The defect's levels aren't settled, since at a charge of +3 and +2 a run didn't finish or didn't settle.", "The study goes on without counting those runs of the defect, so none of the numbers below is settled. As the Fermi level rises through the gap, the defect's charge goes from +3 to +1, then 0, then −1. (+3/+1) lies 2.56 eV above the valence-band top and 5.40 eV below the conduction-band bottom. It takes more than one electron at once (negative U), and there the charge +2 lies 0.30 eV higher. (+1/0) lies 3.92 eV above the valence-band top and 4.04 eV below the conduction-band bottom. (0/−1) lies 4.70 eV above the valence-band top and 3.25 eV below the conduction-band bottom. A missing state could only deepen the acceptor level.", "At a charge of −1, it has 1 B at 1.85 Å and 1 Bi at 2.53 Å, where F had 1 B at 1.33 Å, and lies 0.8 Å off the site, and 4 F atoms have moved 0.6 to 0.7 Å away from the defect's site. At a charge of 0, with one unpaired electron and 85% of the atoms' spin on one S, it has 1 B at 1.92 Å, where F had 1 B at 1.33 Å, and lies 0.8 Å off the site. At a charge of +1, with two unpaired electrons and 90% of the atoms' spin on one S, it has 1 B at 1.98 Å, where F had 1 B at 1.33 Å, and lies 0.6 Å off the site. At a charge of +3, it has 2 F at 1.60 to 1.73 Å, where F had 1 B at 1.33 Å (of which 1 B is now 3.50 Å away), and lies 2.0 Å off the site, and 2 F atoms have moved 0.8 to 1.0 Å towards the defect's site.", "Formation energy, not settled: 1.85 eV with the Fermi level in mid-gap (−7.19 eV at the valence-band top and −1.41 eV at the conduction-band bottom), under the conditions of growth that favour the defect most, with chemical potentials, counted from the elements at 0 K, of 0.00 eV for S and −3.30 eV for F, in equilibrium with elemental S, solid BF₃ from the Materials Project and solid Bi₂S₃ from the Materials Project. Where the energy is below zero, the defect would form until it had moved the Fermi level.", "At a charge of −1 the defect can capture a hole from the valence-band top, which frees 4.70 eV. Its luminescence isn't settled, since its levels aren't, so these numbers are only for information. The atoms then move, by 6.2 amu^½ Å in mass-weighted distance, and give 1.72 eV to phonons, so the emission peaks at 2.98 eV. Of that relaxation, 0.64 eV is the correction for the cell's size, mostly for the ions' polarisation beyond it. The motion and its forces are only those within the cell. By the forces that set off that motion, the phonons' mean energy is 70 meV, and so the Huang–Rhys factor is 24. That makes the band 0.82 eV wide at half its height in the cold, and 0.88 eV at 300 K. The two states' parabolas cross 1.3 eV up, which is the classical barrier to capture without light. Any error in HSE06's gap passes into these energies.", "At a charge of +3 and +2 at least one starting structure didn't settle, or rearranged the whole cell, and is left out.", "No charge more positive than +3 was calculated, though it may reach one, so a level may be missing, and the formation energy too high. Each charge's spin was chosen at a k-point that splits degenerate levels, and in PBEsol unless another came close there, so a higher one may be the true one. At a charge of +3 it has moved so far that it is really an interstitial beside a vacancy. Only the nearest neighbours are listed, so longer bonds may be left out."]}, "run_times": {"this_property": ["Our DFT code, HSE06 single point with band energies (32 atoms, 36 k-points, bands at 1 k-point): 1.9 min on 16 vCPUs (AMD EPYC).", "Our DFT code, r²SCAN single point with band energies (32 atoms, 80 k-points, bands at 4 k-points): 8 s on 16 vCPUs (AMD EPYC).", "Our DFT code, r²SCAN DFPT Γ-point phonons, permittivity and Born charges with their ground state (32 atoms, 36 k-points, further k-points of its own for the field's response): 67 s on 16 vCPUs (AMD EPYC).", "pydefect, finite-size charge corrections, 19 runs: 2 to 4 s each on 4 vCPUs, summing to 50 s.", "Its runs, timed or not, include those on the perfect crystal, and any on an element, but not those behind its hull of competing phases."]}}